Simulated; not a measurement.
{"formula": "Sc2RhAl", "space_group": "P4/mmm", "property": "plasma frequency and Fermi velocity", "method": {"name": "r²SCAN", "program": "The DFT code and BoltzTraP2 26.3.1", "known_error": "In our tests on 28 metals, its plasma frequencies missed the measured ones by 13% in the median and were mostly too high, most of all in the magnets Fe and FeSn, at 1.7 and 2.6 times the measured."}, "notes": ["BoltzTraP2 interpolated the bands from 640 irreducible k-points. The sums over the Fermi surface are at 300 K, without spin–orbit coupling. The plasma frequency is Drude's, unscreened. All electrons are taken to have one mean free path λ, which isn't calculated. Correlations that make electrons heavier are left out."], "caution": "The crystal's structure or ground state is in some doubt; see the notes after the results.", "structure": {"cell": {"a": 4.598, "c": 3.378}, "sites": [["Sc", "2e", 0, 0.5, 0.5], ["Rh", "1a", 0, 0, 0], ["Al", "1c", 0.5, 0.5, 0]], "relaxed_in": "r²SCAN", "starting_structure": "a calculated one from the Alexandria database"}, "values": {"plasma_frequency_eV": 4.32, "rms_fermi_velocity_1e5_m_per_s": 4.89, "resistivity_times_mean_free_path_1e-16_ohm_m2": 13.6, "lowest_plasma_frequency_eV": 4.08, "highest_plasma_frequency_eV": 4.76, "resistivity_times_mean_free_path_along_best_axis_1e-16_ohm_m2": 12.4, "resistivity_times_mean_free_path_along_worst_axis_1e-16_ohm_m2": 14.2}, "ground_state": {"method": "r²SCAN", "program": "dft", "energy_above_hull_meV_per_atom": 65, "magnetic_order": "none"}, "notes_on_the_results": {"notes": ["The plasma frequency is 4.08 eV in the ab plane and 4.76 along c, with a root mean square of 4.32. On their own k-mesh, these sums have 0.53 states per eV and atom at the Fermi level.", "The resistivity times λ is 14.2 × 10⁻¹⁶ Ω m² in the ab plane and 12.4 along c, with a harmonic mean of 13.6.", "The remaining notes are on the crystal's structure and ground state.", "Another structure of this formula, one from Alexandria in space group P4/mmm too but with its atoms arranged differently, lies 35 meV per atom below the crystal."]}, "run_times": {"this_property": ["r²SCAN single point with band energies, 5 runs (4 atoms, 588 k-points): from 10 s (bands at 110 k-points) to 18 s (bands at 640 k-points) on 4 vCPUs (Intel Xeon), summing to 72 s.", "BoltzTraP2, band interpolation and Boltzmann transport, 3 runs (4 atoms, 4 bands): from 6 s (110 irreducible k-points) to 6 s (640 irreducible k-points) on 4 vCPUs (Intel Xeon), summing to 18 s.", "Together these used 6.0 vCPU-minutes."]}}